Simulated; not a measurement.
{"formula": "Cs2MgZnSb2", "space_group": "Ibam", "property": "relaxed structure and formation energy", "method": {"name": "r²SCAN+rVV10", "program": "dft"}, "notes": ["A learned potential took the relaxation's first steps, and DFT finished it. No distortion of lower symmetry was looked for, except any that an order of spins or orbitals brings, so the crystal may be unstable against one.", "The values with spin–orbit coupling rest on a further run, with no atom moved. All the others leave it out.", "The hull is built from a list of measured and predicted phases of these elements, in the same method. Most of those were relaxed by a learned potential and then loosely by DFT, which in a few left the potential's cell as it was.", "The formation energy is relative to bcc Cs, hcp Mg, hcp Zn and rhombohedral Sb.", "Our list of phases has no other structure of this formula, so none was compared.", "Its two gaps alone don't show whether spin–orbit coupling has inverted the bands.", "With spin–orbit coupling a gap in r²SCAN+rVV10 is usually too narrow, unless the bands are inverted, so it needn't be nearer the real one than the gap without."], "caution": "Some of these results are doubtful; see the notes after them.", "values": {"formation_energy_eV_per_atom": -0.603, "energy_above_hull_meV_per_atom": 28, "cohesive_energy_eV_per_atom": 2.38, "band_gap_eV": 0.28, "gap_is_direct": false, "least_direct_gap_eV": 0.36, "density_g_per_cm3": 4.88, "volume_Å3_per_atom": 33.96, "magnetic_order": "none", "formation_energy_with_spin_orbit_eV_per_atom": -0.603, "band_gap_with_spin_orbit_eV": 0.09, "least_direct_gap_with_spin_orbit_eV": 0.17, "dimensions_of_bonding": 3, "is_polar": false, "nearest_neighbours_Å": {"Zn–Sb": 2.8, "Mg–Sb": 2.91, "Cs–Sb": 3.67}, "neighbours": {"Cs": "5 Sb at 3.67 to 4.16 Å, 2 Mg at 3.95 Å, 2 Zn at 3.95 Å and 4 Cs (2 at 4.24 and 2 at 4.26 Å) [1 more Sb at 4.68 Å]", "Mg": "4 Sb at 2.91 Å, 2 Zn at 3.39 Å, 2 Mg at 3.40 Å and 4 Cs at 3.95 Å", "Zn": "4 Sb at 2.80 Å, 2 Mg at 3.39 Å, 2 Zn at 3.40 Å and 4 Cs at 3.95 Å", "Sb": "2 Zn at 2.80 Å, 2 Mg at 2.91 Å and 5 Cs at 3.67 to 4.16 Å [1 more Cs at 4.68 Å]"}, "lowest_mixture_of_other_formulas": [{"formula": "CsMgSb", "space_group": "P4/nmm", "share_of_atoms": 0.5, "formation_energy_eV_per_atom": -0.757, "structure_is_by_analogy": true}, {"formula": "CsZnSb", "space_group": "P6_3/mmc", "share_of_atoms": 0.5, "formation_energy_eV_per_atom": -0.504, "structure_is_by_analogy": true}], "energy_above_that_mixture_meV_per_atom": 28}, "structure": {"cell": {"a": 6.772, "b": 17.677, "c": 6.807}, "sites": [["Cs", "8j", 0.2504, 0.3224, 0], ["Mg", "4a", 0, 0, 0.25], ["Zn", "4b", 0.5, 0, 0.25], ["Sb", "8j", 0.237, 0.5873, 0]], "relaxed_in": "r²SCAN+rVV10", "before_relaxation": {"source": "a calculated one from the Alexandria database", "space_group": "Ibam", "cell": {"a": 6.89, "b": 18.212, "c": 6.923}, "sites": [["Cs", "8j", 0.2496, 0.3284, 0], ["Mg", "4a", 0, 0, 0.25], ["Zn", "4b", 0.5, 0, 0.25], ["Sb", "8j", 0.2381, 0.586, 0]]}}, "notes_on_the_results": {"notes": ["With a gap as narrow as this crystal's, r²SCAN+rVV10 can put the wrong valley lowest, as it does in Ge.", "No moments survive from a start with parallel spins.", "The band gap is indirect, from the zone-boundary point k = (0, 1, 0) to Γ. The least direct gap lies at Γ. Here k is in the reciprocal axes of the conventional cell.", "In r²SCAN+rVV10, a gap as narrow as this crystal's is often half the real one, or less."], "on_the_method": {"known_error": "On compounds with a large volume per atom in our tests, it missed measured formation enthalpies by 0.06 eV per atom and volumes by 1.7% on average. Its competing phases and elements may have used any of our builds. Put on one zero, their energies agreed within 0.13 meV per atom in nine of ten, but about one magnetic run in fifty ended in another state."}}, "run_times": {"relaxation_and_ground_state": ["The learned potential PET-MAD, first guess at the structure, which DFT may not use (12 atoms): 13 s on 4 vCPUs (AMD EPYC).", "r²SCAN+rVV10 single point, 6 runs (12 atoms): from 8 s (32 k-points, light settings) to 25 s (24 k-points, spin-polarised) on 4 vCPUs (Intel Xeon), summing to 97 s.", "r²SCAN+rVV10 relaxation (12 atoms, 72 k-points, 6 steps): 20 s on 16 vCPUs (Intel Xeon).", "r²SCAN+rVV10 single point with band energies (12 atoms, 64 k-points, bands at 54 k-points): 9 s on 16 vCPUs (Intel Xeon).", "r²SCAN+rVV10 single point with band energies, 2 runs (12 atoms, 64 k-points): 14 s (bands at 4 k-points) and 17 s (bands at 8 k-points) on 4 vCPUs (Intel Xeon).", "r²SCAN+rVV10+SOC single point with band energies, 2 runs (12 atoms, 32 k-points): 24 s (bands at 10 k-points) and 30 s (with a search for the band edges over many further k-points) on 16 vCPUs (Intel Xeon).", "Together these used 32 vCPU-minutes."]}}